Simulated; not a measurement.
{"material": "amorphous Zn₇₄Si₁₄In₁₂ oxide", "nominal_atomic_percent": {"In": 5.45, "O": 54.55, "Si": 6.36, "Zn": 33.64}, "how_its_cells_were_made": "The learned potential PET-MAD-S 1.6 cooled 6 melts of about 99 atoms (starting temperature 2500 to 2700 K) at 54 to 60 K/ps, with its pressure corrected to DFT's, to 45% of their starting temperature, and then to 300 K in a few ps. VASP, in r²SCAN+rVV10 without spin, then relaxed each glass's atoms and volume at 0 K. Springs kept the hot anions from pairing. So fast a quench leaves more disorder than a real glass has, and the composition may really crystallise or unmix.", "cell": "Number 1 of 6. One cell's values scatter about the glass's.", "atoms_in_the_cell": {"In": 6, "O": 55, "Si": 6, "Zn": 34}, "structure": {"method": "A learned potential's quench, last relaxed in r²SCAN+rVV10 by our DFT code.", "cubic_cell_side_angstrom": 10.752, "positions_angstrom": {"In": [[0.82, 4.35, 10.09], [5.28, 8.82, 4.67], [6.13, 7.26, 7.73], [6.23, 5.74, 2.72], [7.77, 8.82, 2.65], [0.25, 10.01, 8.07]], "O": [[1.18, 0.84, 3.28], [4.82, 4.35, 6.87], [10.06, 3.71, 8.66], [7.93, 9.69, 0.5], [0.44, 3.14, 6.05], [3.03, 2.39, 5.56], [9.63, 8.72, 7.13], [2.34, 5.0, 6.21], [6.44, 9.49, 6.72], [6.29, 1.44, 6.98], [9.7, 0.97, 8.09], [10.24, 4.62, 1.04], [4.39, 7.66, 8.78], [8.92, 10.51, 2.85], [6.46, 1.2, 1.28], [7.88, 3.03, 10.29], [5.4, 9.1, 0.01], [4.53, 6.62, 0.54], [9.48, 7.88, 1.86], [1.76, 3.82, 3.86], [0.57, 8.94, 4.4], [1.58, 8.31, 7.44], [3.47, 9.65, 2.12], [7.52, 5.56, 1.08], [1.57, 6.41, 2.23], [6.01, 7.78, 2.96], [7.46, 6.28, 6.51], [9.69, 6.18, 9.61], [2.3, 0.4, 0.11], [4.39, 5.57, 3.65], [10.72, 8.81, 9.73], [6.61, 5.39, 8.9], [5.23, 4.15, 1.38], [1.78, 3.24, 0.99], [1.73, 0.61, 7.71], [6.22, 10.32, 3.62], [2.03, 3.07, 8.8], [4.04, 1.77, 2.34], [7.34, 8.23, 9.15], [2.81, 8.55, 10.56], [4.27, 10.57, 7.77], [8.25, 3.56, 6.42], [7.92, 5.48, 4.05], [8.86, 0.51, 5.38], [8.47, 2.63, 2.84], [6.61, 0.01, 9.12], [4.69, 7.43, 6.12], [3.45, 9.8, 5.18], [0.98, 9.4, 1.57], [9.95, 6.16, 5.71], [2.14, 5.76, 9.35], [4.48, 2.4, 9.81], [6.27, 2.61, 4.38], [8.24, 8.06, 4.7], [10.05, 0.98, 0.45]], "Si": [[1.86, 3.65, 5.46], [4.31, 7.92, 10.37], [5.87, 0.02, 7.62], [8.41, 6.53, 5.22], [2.39, 9.73, 0.88], [6.85, 9.44, 10.1]], "Zn": [[5.06, 2.68, 5.86], [8.39, 1.04, 1.49], [0.95, 4.58, 2.31], [0.45, 7.84, 2.76], [5.04, 0.07, 2.09], [9.98, 4.51, 6.8], [2.19, 9.89, 3.7], [3.42, 8.63, 7.13], [9.23, 7.79, 8.79], [3.01, 0.54, 6.31], [3.68, 2.95, 0.74], [4.06, 5.66, 5.5], [3.11, 4.54, 8.08], [0.32, 7.82, 5.98], [9.33, 6.39, 0.76], [9.37, 1.95, 9.69], [7.5, 0.96, 4.02], [10.35, 0.02, 4.09], [5.87, 5.18, 10.64], [0.58, 2.24, 7.77], [2.62, 2.1, 3.45], [6.22, 2.01, 10.27], [8.43, 4.74, 9.35], [8.05, 3.56, 4.47], [9.99, 9.6, 0.65], [6.71, 4.43, 7.18], [8.47, 3.81, 1.35], [3.41, 6.23, 2.15], [8.37, 1.66, 6.86], [1.37, 7.46, 9.28], [2.99, 1.32, 9.2], [0.97, 1.44, 1.31], [8.31, 9.52, 6.01], [5.79, 2.67, 2.52]]}}, "density": {"method": "The volume that VASP's r²SCAN+rVV10 gave after the learned potential's quench.", "known_error": "It was 4% from the measured density (root mean square) in 45 oxide glasses and dense films.", "g_per_cm3": 5.29}, "thermal_conductivity": {"method": "Calculated by the harmonic theory of Allen and Feldman, in r²SCAN+rVV10 without spin, by our plane-wave PAW DFT code. That relaxed the cell's atoms again at its volume, to 0.003 eV/Å, and found its force constants by perturbation theory, at 500 eV and Γ. They were interpolated to 4×4×4 wavevectors, with the long-ranged forces of the Born charges. A mode's diffusivity sums its couplings to the others by the heat flux, and we gave that sum's delta function a Gaussian's standard deviation of 1 meV, which is four spacings of the lower half of the modes. The modes have Bose–Einstein statistics, and the structure is frozen at every temperature. Anharmonicity, the long free paths of sound waves, any electrons' heat and a film's interfaces are left out.", "known_error": "It usually reads low, and it failed its check on films. For about 55 bulk oxide glasses at room temperature, it gave a median 0.8 of the measured value, and 0.65 to 1.1 for eight in ten. About a quarter of those were measured as diffusivities, which we multiplied by our own heat capacities. For 19 oxide and nitride films the median was 0.8 too, but that range was 0.5 to 1.6, and it predicted the changes between one laboratory's films no better than assuming none. In–Zn and In–Ga–Zn oxides read 0.45 to 0.75, and no oxide of Hf or Zr could be checked. Other temperatures are nearly unchecked, and the cold values can be much lower still, as Si₃N₄'s was at 100 K.", "at_300_k_w_per_m_k": 0.705, "along_x_y_and_z_at_300_k_w_per_m_k": [0.745, 0.684, 0.687], "by_temperature_w_per_m_k": {"100 K": 0.428, "150 K": 0.545, "200 K": 0.62, "250 K": 0.671, "300 K": 0.705, "400 K": 0.747, "500 K": 0.769, "600 K": 0.783}}, "dielectric_response": {"method": "Perturbation theory in r²SCAN+rVV10 by our DFT code, on a shifted 2×2×2 mesh, with the ions' part from the harmonic modes at Γ. One soft mode can dominate that part in a cell.", "known_error": "These weren't themselves checked against measurements. In 356 oxide cells both constants were a median 2% above those of a method in VASP, whose static constant erred by about 25% against measured oxides. That one was 1.6 to 1.8 times too high for five of nine films with much La or Zr, and only 0.4 to 0.6 of the four highest measured constants, those of Nb₂O₅, SrTa₂O₆, LaLuO₃ and a bismuth borate.", "electronic_dielectric_constant": 3.86, "static_dielectric_constant": 11.3, "mean_born_charges_e": {"In": 3.11, "O": -1.98, "Si": 3.28, "Zn": 2.08}}, "run_times": ["r²SCAN+rVV10 relaxation, perturbation theory with a field and Allen–Feldman sums in our DFT code (101 atoms): 584 s on 16 vCPUs (AMD EPYC)."]}